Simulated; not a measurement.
{"series": "The Cu–Se system: Hall coefficients", "what_changes": "the structure, and the share of Se where the formulas differ", "about": "These values are gathered from the members' own records, and the series may have further members that aren't given here. A pair of members is compared in the methods that have both. The methods disagree on it if two put it in opposite orders, each by more than any stated margin, and it's otherwise too close to tell if one is within that margin. Signs are counted likewise. A percentage is null where the mean size is within the margin. Agreement between methods doesn't show that they're right.", "quantities": [{"quantity": "the mean weak-field Hall coefficient at 295 K, for equal mean free paths, in 1e-10 m³/C", "methods_and_checks": ["Plane-wave PAW DFT, on perfect crystals at zero pressure, some of which may really be disordered, or stable only at another pressure or temperature. The main method is r²SCAN. Every method takes the main one's 0 K lattice. The transport is semiclassical, and the scattering isn't calculated: all states are assumed to have equal paths. The mean is a third of the Hall tensor's trace, and is negative for electrons. Our Hall coefficients missed their lab check, which was fixed beforehand for equal paths. In 15 nonmagnetic compounds at room temperature, two of them silicides and none an aluminide, the main method's differed from the measured ones by a median 59%, with one sign wrong, and 5 of 14 elements' signs were wrong too. For equal times the compounds' differed by 57%, with no sign wrong. With the phonons' own scattering they differed by 39%, with no sign wrong, in the 14 that gave a value. Most of the measurements are of films or were read off figures, and three doubtful ones were left out. Other studies of three of our worst misses, which we looked for only afterwards, differ from those used by up to tenfold and lie nearer to ours, so these figures may overstate our errors up to twofold."], "members": [{"member": "CuSe (Cmcm)", "note": "In HSE06 the program warned of a possible lower state, with a gap or unpaired spins, though true metals can get that warning too. None was searched for. For a field along at least one axis, the Hall coefficient's sign depends on the scattering. In r²SCAN its ρλ differs 7.8-fold between directions, so a polycrystal's Hall coefficient can lie far from this mean.", "r²SCAN": 5.65, "PBEsol": 5.71, "LAK": 5.66, "HSE06": 5.77, "r²SCAN with spin–orbit coupling": 5.7}, {"member": "CuSe (P6_3/mmc)", "note": "In HSE06 the program warned of a possible lower state, with a gap or unpaired spins, though true metals can get that warning too. None was searched for. In r²SCAN its ρλ differs 6.5-fold between directions, so a polycrystal's Hall coefficient can lie far from this mean.", "r²SCAN": 5.8, "PBEsol": 5.87, "LAK": 5.75, "HSE06": 5.8, "r²SCAN with spin–orbit coupling": 5.88}, {"member": "CuSe2 (Pa-3)", "note": "In HSE06 the program warned of a possible lower state, with a gap or unpaired spins, though true metals can get that warning too. None was searched for.", "r²SCAN": 2.03, "PBEsol": 1.93, "LAK": 2.09, "HSE06": 2.11, "r²SCAN with spin–orbit coupling": 2.06}, {"member": "CuSe2 (Pnnm)", "note": "In HSE06 the program warned of a possible lower state, with a gap or unpaired spins, though true metals can get that warning too. None was searched for.", "r²SCAN": 2.12, "PBEsol": 2.07, "LAK": 2.12, "HSE06": 2.17, "r²SCAN with spin–orbit coupling": 2.0}], "agreement": {"margin": 0.05, "all methods": {"on_each_member's_sign": {"agree": 4, "disagree": 0}, "on_each_pair's_order": {"agree": 4, "disagree": 1, "too_close_to_tell": 1}}, "PBEsol against r²SCAN": {"on_each_member's_sign": {"agree": 4, "disagree": 0}, "on_each_pair's_order": {"agree": 6, "disagree": 0}, "mean_difference": -0.005, "mean_absolute_difference_as_percent_of_the_mean_size": 1.8, "mean_absolute_difference_in_changes_between_members_as_percent_of_their_mean_size": 4.2}, "LAK against r²SCAN": {"on_each_member's_sign": {"agree": 4, "disagree": 0}, "on_each_pair's_order": {"agree": 5, "disagree": 0, "too_close_to_tell": 1}, "mean_difference": 0.005, "mean_absolute_difference_as_percent_of_the_mean_size": 0.8, "mean_absolute_difference_in_changes_between_members_as_percent_of_their_mean_size": 2.3}, "HSE06 against r²SCAN": {"on_each_member's_sign": {"agree": 4, "disagree": 0}, "on_each_pair's_order": {"agree": 5, "disagree": 0, "too_close_to_tell": 1}, "mean_difference": 0.0625, "mean_absolute_difference_as_percent_of_the_mean_size": 1.6, "mean_absolute_difference_in_changes_between_members_as_percent_of_their_mean_size": 2.6}, "r²SCAN with spin–orbit coupling against r²SCAN": {"on_each_member's_sign": {"agree": 4, "disagree": 0}, "on_each_pair's_order": {"agree": 5, "disagree": 1}, "mean_difference": 0.01, "mean_absolute_difference_as_percent_of_the_mean_size": 1.8, "mean_absolute_difference_in_changes_between_members_as_percent_of_their_mean_size": 4.2}}}, {"quantity": "the mean weak-field Hall coefficient at 295 K, for equal relaxation times, in 1e-10 m³/C", "methods_and_checks": ["Plane-wave PAW DFT, on perfect crystals at zero pressure, some of which may really be disordered, or stable only at another pressure or temperature. The main method is r²SCAN. Every method takes the main one's 0 K lattice. The transport is semiclassical, and the scattering isn't calculated: all states are assumed to have equal times. The mean is a third of the Hall tensor's trace, and is negative for electrons. Our Hall coefficients missed their lab check, which was fixed beforehand for equal paths. In 15 nonmagnetic compounds at room temperature, two of them silicides and none an aluminide, the main method's differed from the measured ones by a median 59%, with one sign wrong, and 5 of 14 elements' signs were wrong too. For equal times the compounds' differed by 57%, with no sign wrong. With the phonons' own scattering they differed by 39%, with no sign wrong, in the 14 that gave a value. Most of the measurements are of films or were read off figures, and three doubtful ones were left out. Other studies of three of our worst misses, which we looked for only afterwards, differ from those used by up to tenfold and lie nearer to ours, so these figures may overstate our errors up to twofold."], "members": [{"member": "CuSe (Cmcm)", "note": "In HSE06 the program warned of a possible lower state, with a gap or unpaired spins, though true metals can get that warning too. None was searched for. For a field along at least one axis, the Hall coefficient's sign depends on the scattering. In r²SCAN its ρλ differs 7.8-fold between directions, so a polycrystal's Hall coefficient can lie far from this mean.", "r²SCAN": 4.68, "PBEsol": 4.62, "LAK": 4.83, "HSE06": 4.57, "r²SCAN with spin–orbit coupling": 4.57}, {"member": "CuSe (P6_3/mmc)", "note": "In HSE06 the program warned of a possible lower state, with a gap or unpaired spins, though true metals can get that warning too. None was searched for. In r²SCAN its ρλ differs 6.5-fold between directions, so a polycrystal's Hall coefficient can lie far from this mean.", "r²SCAN": 5.31, "PBEsol": 5.46, "LAK": 5.44, "HSE06": 5.61, "r²SCAN with spin–orbit coupling": 5.22}, {"member": "CuSe2 (Pa-3)", "note": "In HSE06 the program warned of a possible lower state, with a gap or unpaired spins, though true metals can get that warning too. None was searched for.", "r²SCAN": 3.44, "PBEsol": 3.21, "LAK": 3.62, "HSE06": 3.4, "r²SCAN with spin–orbit coupling": 3.43}, {"member": "CuSe2 (Pnnm)", "note": "In HSE06 the program warned of a possible lower state, with a gap or unpaired spins, though true metals can get that warning too. None was searched for.", "r²SCAN": 2.54, "PBEsol": 2.47, "LAK": 2.58, "HSE06": 2.53, "r²SCAN with spin–orbit coupling": 2.48}], "agreement": {"margin": 0.05, "all methods": {"on_each_member's_sign": {"agree": 4, "disagree": 0}, "on_each_pair's_order": {"agree": 6, "disagree": 0}}, "PBEsol against r²SCAN": {"on_each_member's_sign": {"agree": 4, "disagree": 0}, "on_each_pair's_order": {"agree": 6, "disagree": 0}, "mean_difference": -0.0525, "mean_absolute_difference_as_percent_of_the_mean_size": 3.2, "mean_absolute_difference_in_changes_between_members_as_percent_of_their_mean_size": 12.0}, "LAK against r²SCAN": {"on_each_member's_sign": {"agree": 4, "disagree": 0}, "on_each_pair's_order": {"agree": 6, "disagree": 0}, "mean_difference": 0.125, "mean_absolute_difference_as_percent_of_the_mean_size": 3.1, "mean_absolute_difference_in_changes_between_members_as_percent_of_their_mean_size": 4.6}, "HSE06 against r²SCAN": {"on_each_member's_sign": {"agree": 4, "disagree": 0}, "on_each_pair's_order": {"agree": 6, "disagree": 0}, "mean_difference": 0.035, "mean_absolute_difference_as_percent_of_the_mean_size": 2.9, "mean_absolute_difference_in_changes_between_members_as_percent_of_their_mean_size": 13.2}, "r²SCAN with spin–orbit coupling against r²SCAN": {"on_each_member's_sign": {"agree": 4, "disagree": 0}, "on_each_pair's_order": {"agree": 6, "disagree": 0}, "mean_difference": -0.0675, "mean_absolute_difference_as_percent_of_the_mean_size": 1.7, "mean_absolute_difference_in_changes_between_members_as_percent_of_their_mean_size": 3.5}}}, {"quantity": "the transverse magnetoresistance at 295 K, in 10 T and for a path of 10 nm, in %", "methods_and_checks": ["Plane-wave PAW DFT, on perfect crystals at zero pressure, some of which may really be disordered, or stable only at another pressure or temperature. The main method is r²SCAN. Every method takes the main one's 0 K lattice. The transport is semiclassical, and the scattering isn't calculated: all states are assumed to have equal paths. It's a mean over three axes at right angles, and has no lab check."], "members": [{"member": "CuSe (Cmcm)", "note": "In HSE06 the program warned of a possible lower state, with a gap or unpaired spins, though true metals can get that warning too. None was searched for.", "r²SCAN": 0.87, "PBEsol": 0.92, "LAK": 0.89, "HSE06": 0.79, "r²SCAN with spin–orbit coupling": 2.8}, {"member": "CuSe (P6_3/mmc)", "note": "In HSE06 the program warned of a possible lower state, with a gap or unpaired spins, though true metals can get that warning too. None was searched for.", "r²SCAN": 0.91, "PBEsol": 0.98, "LAK": 0.98, "HSE06": 0.88, "r²SCAN with spin–orbit coupling": 2.3}, {"member": "CuSe2 (Pa-3)", "note": "In HSE06 the program warned of a possible lower state, with a gap or unpaired spins, though true metals can get that warning too. None was searched for.", "r²SCAN": 0.81, "PBEsol": 0.84, "LAK": 0.74, "HSE06": 0.75, "r²SCAN with spin–orbit coupling": 0.81}, {"member": "CuSe2 (Pnnm)", "note": "In HSE06 the program warned of a possible lower state, with a gap or unpaired spins, though true metals can get that warning too. None was searched for.", "r²SCAN": 0.34, "PBEsol": 0.36, "LAK": 0.33, "HSE06": 0.33, "r²SCAN with spin–orbit coupling": 0.62}], "agreement": {"margin": 0.01, "all methods": {"on_each_member's_sign": {"agree": 4, "disagree": 0}, "on_each_pair's_order": {"agree": 5, "disagree": 1}}, "PBEsol against r²SCAN": {"on_each_member's_sign": {"agree": 4, "disagree": 0}, "on_each_pair's_order": {"agree": 6, "disagree": 0}, "mean_difference": 0.0425, "mean_absolute_difference_as_percent_of_the_mean_size": 5.8, "mean_absolute_difference_in_changes_between_members_as_percent_of_their_mean_size": 9.6}, "LAK against r²SCAN": {"on_each_member's_sign": {"agree": 4, "disagree": 0}, "on_each_pair's_order": {"agree": 6, "disagree": 0}, "mean_difference": 0.0025, "mean_absolute_difference_as_percent_of_the_mean_size": 5.8, "mean_absolute_difference_in_changes_between_members_as_percent_of_their_mean_size": 25.4}, "HSE06 against r²SCAN": {"on_each_member's_sign": {"agree": 4, "disagree": 0}, "on_each_pair's_order": {"agree": 6, "disagree": 0}, "mean_difference": -0.045, "mean_absolute_difference_as_percent_of_the_mean_size": 6.1, "mean_absolute_difference_in_changes_between_members_as_percent_of_their_mean_size": 13.6}, "r²SCAN with spin–orbit coupling against r²SCAN": {"on_each_member's_sign": {"agree": 4, "disagree": 0}, "on_each_pair's_order": {"agree": 5, "disagree": 1}, "mean_difference": 0.9, "mean_absolute_difference_as_percent_of_the_mean_size": 122.9, "mean_absolute_difference_in_changes_between_members_as_percent_of_their_mean_size": 389.8}}}]}